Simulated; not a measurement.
{"formula": "Ag2CuVTe4", "space_group": "P-42m", "property": "spontaneous polarisation and its reversal", "method": {"name": "the symmetry of the structure as r²SCAN+rVV10 relaxed it, within 0.03 Å", "program": "dft", "known_error": "A shallow polar well can be lost in this method, as that of SbSI, a real ferroelectric, was in our tests."}, "notes": ["The values leave out spin–orbit coupling.", "The remaining notes are on the crystal's structure and ground state.", "r²SCAN+rVV10 puts Cu's and Ag's filled d levels too high, so such a compound's gap is typically 0.6 to 1.1 eV too narrow, and can close."], "values": {"spontaneous_polarisation_μC_per_cm2": 0}, "structure": {"cell": {"a": 6.275, "c": 5.911}, "sites": [["Ag", "2e", 0.5, 0, 0], ["Cu", "1b", 0.5, 0.5, 0.5], ["V", "1d", 0.5, 0.5, 0], ["Te", "4n", 0.2643, 0.2643, 0.2625]], "relaxed_in": "r²SCAN+rVV10", "starting_structure": "a calculated one, made by putting other elements into a structure from the Materials Project or the Crystallography Open Database and relaxing it with the learned potential PET-OMat"}, "ground_state": {"method": "r²SCAN+rVV10", "program": "dft", "energy_above_hull_meV_per_atom": 63, "magnetic_order": "none"}, "notes_on_the_results": {"notes": ["The polar starting structure relaxes into one that isn't polar, and so has nothing to reverse.", "The remaining notes are on the crystal's structure and ground state.", "The crystal's relaxation began in space group Cmm2 with 8 atoms in the primitive cell, and ended within 0.03 Å of the higher symmetry of space group P-42m."]}}